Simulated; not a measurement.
{"formula": "La2RuAu", "space_group": "P2/m", "property": "optical response and colour of a metal", "method": {"name": "r²SCAN", "program": "dft", "known_error": "In our tests on 21 metals, its reflectance near 633 nm missed the measured one by 4 percentage points in the median, but by 19 to 28 in copper, TiN and AuAl₂, and in an earlier test by 38 in VN."}, "notes": ["The spectrum is that of independent particles, without local fields or spin–orbit coupling. The free electrons' damping isn't calculated, but taken as 0.1 eV. The transitions between bands are smeared by 0.1 eV, and their lifetimes, which would smooth peaks and dips, are left out.", "A reflectance is a flat surface's at normal incidence, and the colour is that of its mirror reflection in daylight. They and ε are means over polarisations. The film is free-standing and has that mean ε, and the sunlight is AM1.5G. The sphere is far smaller than the wavelength, and a value for a range is a mean over photon energy.", "r²SCAN puts the filled d bands of Au too high, so any transitions from them begin too low, in a true metal by some tenths of an eV. r²SCAN misplaces the f levels of La, so the transitions from or to them are unreliable.", "The lowest plasmon is taken as the first energy at which ε₁ rises through zero with an ε₂ under 2, or under 5 if that zero is sharp. The strongest peak of energy loss can lie far higher. Over 8 eV ε₁ often grazes zero, so the plasmon can be many eV wide, and another zero could have counted. Its energy hasn't been tested against measurement."], "caution": "The crystal's structure or ground state is in some doubt; see the notes after the results.", "values": {"unscreened_plasma_energy_of_free_electrons_eV": 4.17, "least_unscreened_plasma_energy_over_polarisations_eV": 3.53, "polarisation_of_plasmon_and_onset": "in the direction in which the crystal conducts best", "lowest_plasmon_eV": 11.14, "interband_onset_eV": null, "reflectance_percent": {"450 nm": 54, "550 nm": 57, "633 nm": 59, "650 nm": 59}, "permittivity_at_633_nm": {"ε1": -1.1, "ε2": 27}, "interband_ε2": {"0.5 eV": 26, "0.75 eV": 24, "1 eV": 24, "1.25 eV": 33, "1.5 eV": 31, "2 eV": 27, "3 eV": 16, "5 eV": 7.8}, "plasmonic_quality_−ε1/ε2_at_633_nm": 0.04, "colour_CIELAB": {"L*": 80, "a*": 1, "b*": 3, "C*": 3}, "sunlight_absorbed_by_an_opaque_piece_percent": 42, "daylight_through_a_10_nm_film_percent": 19, "width_of_hyperbolic_range_eV": 0.0, "absorption_of_a_small_sphere_in_water_um2_per_um3": {"400 to 700 nm": 14, "700 to 1350 nm": 4.1}, "mean_interband_ε2_from_800_to_2500_nm": 27}, "structure": {"cell": {"a": 3.51, "b": 3.787, "c": 7.583, "beta": 98.97}, "sites": [["La", "2m", 0.4097, 0, 0.2287], ["Ru", "1b", 0, 0.5, 0], ["Au", "1f", 0, 0.5, 0.5]], "relaxed_in": "r²SCAN", "starting_structure": "a calculated one from the Alexandria database"}, "ground_state": {"method": "r²SCAN", "program": "dft", "energy_above_hull_meV_per_atom": 62, "magnetic_order": "none"}, "notes_on_the_results": {"notes": ["The free electrons' plasma energy is 4.17 eV (4.8 along b, 4.1 nearly perpendicular to the ab plane and 3.5 at 3° from a). The plasmon is given for light polarised in the direction in which the crystal conducts best. That polarisation's ε₁ first rises through zero at 0.76 eV, but with an ε₂ of 29 that is too damped to count as a plasmon. The lowest zero that is sharp, or has little loss, is the plasmon at 11.14 eV.", "Up to 8 eV, the mean ε₂ of the transitions between bands has a local peak of 33 at 1.4 eV. For light polarised in the direction in which the crystal conducts best, the ε₂ of the transitions between bands is already over 1 at 0.3 eV, the lowest energy that is looked at, so no onset is given. A clear window, in which it stays under 1 just above the plasmon, is looked for only where the plasmon lies under 5 eV.", "At 633 nm, by axis, ε is −1.8 + 33i at 28° from c, −1.7 + 28i along b and 0.17 + 21i at 19° from a. Depending on the polarisation, the reflectance runs from 54 to 63%, a contrast of 9 points.", "The absorption of a small sphere of it in water has no strong, clear peak between 0.5 and 5 eV, but rises to 62 μm² per μm³ by 5 eV. The sphere's plasmon needs ε₁ near −3.5 and a small ε₂.", "From 2.17 eV to 2.65 eV, ε₁ is negative for one polarisation and positive for another, and that is the widest of several such stretches. But to count as hyperbolic it has to be larger in size than ε₂ in both, and no such range is 0.05 eV wide. Within that stretch it comes nearest at 2.52 eV, where ε is −4.3 + 18i at 36° from c and 0.25 + 16i at 28° from a.", "The remaining notes are on the crystal's structure and ground state.", "Another structure of this formula, one from OQMD in space group Amm2, lies 59 meV per atom below the crystal."]}, "run_times": {"this_property": ["r²SCAN single point with independent-particle optics (4 atoms, 576 k-points, 88 bands, k·p interpolation between the k-points): 2.3 min on 4 vCPUs (Intel Xeon)."]}}